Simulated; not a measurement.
{"formula": "Rb4H4Te2O10·10H2O", "space_group": "P-1", "property": "Seebeck coefficient against doping and temperature", "of": {"carriers": "electrons"}, "method": {"name": "Boltzmann equation at a constant relaxation time, on r²SCAN's bands with spin–orbit coupling", "program": "The DFT code and BoltzTraP2 26.3.1", "known_error": "In our only tests with gaps over 1 eV in r²SCAN, on three oxides and TiCoSb, whose gaps reach 2.2 eV, it fell short of all 14 measured coefficients, typically by a third. Our checks add no k-points between the lines that a note describes, so a value can occasionally be off by several times what they show, above all where many bands cross near an edge, as in a supercell."}, "notes": ["Each mass is that of one parabolic band with as many electrons and the same conductivity or Seebeck coefficient.", "The values without an axis are for grains of all orientations side by side. In so low a symmetry the axes are the conductivity's principal ones, which are found anew at each doping and temperature.", "While one sign of carrier conducts, the coefficient depends on how the relaxation time changes with energy, and not on its length. The second set of values has scattering in proportion to the density of states, which in doped crystals missed measurements by more, nearly always falling short, and sometimes had the wrong sign.", "The highest power factor is sought among the dopings of 10¹⁷ to 10²¹ per cm³ that give the coefficient the carriers' own sign, and leave the Fermi level within 0.5 eV of the gap.", "Doping only moves the Fermi level in the static crystal's bands, which is crude at 10²¹ per cm³. Phonon drag and polarons are left out, and whether the crystal can be so doped or so heated isn't calculated.", "The remaining notes are on the crystal's structure and ground state.", "The gap in r²SCAN is typically 20 to 30% too narrow, by our tests."], "values": {"net_doping_per_cm3": [1e+18, 1e+19, 1e+20, 1e+21], "seebeck_coefficient_microvolt_per_K": {"300 K": [-468, -273, -108, -23], "600 K": [-562, -365, -180, -43], "900 K": [-615, -417, -225, -58]}, "seebeck_coefficient_with_scattering_by_density_of_states_microvolt_per_K": {"300 K": [-415, -222, -62, -10], "600 K": [-500, -303, -118, -25], "900 K": [-553, -356, -165, -37]}, "seebeck_coefficient_by_axis_microvolt_per_K": {"best conducting": {"300 K": [-473, -279, -115, -41], "600 K": [-580, -383, -200, -67], "900 K": [-640, -443, -251, -81]}, "second": {"300 K": [-463, -268, -99, 18], "600 K": [-545, -348, -162, 13], "900 K": [-589, -391, -196, 2]}, "third": {"300 K": [-464, -270, -102, 31], "600 K": [-545, -348, -154, 29], "900 K": [-580, -382, -185, 16]}}, "conductivity_over_relaxation_time_1e18_per_ohm_m_s": {"300 K": [0.033, 0.32, 2.9, 15], "600 K": [0.028, 0.27, 2.5, 14], "900 K": [0.023, 0.22, 2.1, 13]}, "conductivity_over_relaxation_time_by_axis_1e18_per_ohm_m_s": {"best conducting": {"300 K": [0.044, 0.43, 4.1, 32], "600 K": [0.04, 0.4, 3.9, 31], "900 K": [0.037, 0.36, 3.5, 29]}, "second": {"300 K": [0.028, 0.27, 2.4, 7.6], "600 K": [0.021, 0.21, 1.9, 6.6], "900 K": [0.016, 0.16, 1.4, 5.6]}, "third": {"300 K": [0.026, 0.26, 2.3, 5.4], "600 K": [0.021, 0.21, 1.8, 4.9], "900 K": [0.015, 0.15, 1.3, 4.4]}}, "fermi_level_above_the_conduction_band_bottom_eV": {"300 K": [-0.08, -0.01, 0.08, 0.3], "600 K": [-0.21, -0.09, 0.05, 0.29], "900 K": [-0.38, -0.2, 0.0, 0.28]}, "conductivity_mass_in_electron_masses": {"300 K": [0.87, 0.87, 0.96, 1.9], "600 K": [1.0, 1.0, 1.1, 2.0], "900 K": [1.2, 1.3, 1.3, 2.2]}, "seebeck_mass_in_electron_masses": {"300 K": [0.82, 0.82, 0.85, 0.75], "600 K": [0.85, 0.85, 0.87, 0.72], "900 K": [0.85, 0.85, 0.85, 0.66]}, "highest_power_factor_over_relaxation_time_1e10_W_per_m_K2_s": {"300 K": 3.5, "600 K": 8.3, "900 K": 12}, "doping_at_that_power_factor_per_cm3": {"300 K": 6e+19, "600 K": 1e+20, "900 K": 2e+20}, "seebeck_coefficient_at_that_power_factor_microvolt_per_K": {"300 K": -140, "600 K": -158, "900 K": -171}, "gap_of_these_bands_eV": 4.04}, "structure": {"cell": {"a": 7.071, "b": 8.3, "c": 9.348, "alpha": 101.89, "beta": 98.27, "gamma": 94.76}, "sites": [["Rb", "2i", 0.0564, 0.0434, 0.2056], ["Rb", "2i", 0.4406, 0.6328, 0.7095], ["H", "2i", 0.0047, 0.5579, 0.1834], ["H", "2i", 0.086, 0.8568, 0.5012], ["H", "2i", 0.0974, 0.4525, 0.3734], ["H", "2i", 0.1079, 0.3553, 0.696], ["H", "2i", 0.1781, 0.3326, 0.4739], ["H", "2i", 0.2089, 0.3654, 0.032], ["H", "2i", 0.2111, 0.6594, 0.0202], ["H", "2i", 0.2811, 0.2073, 0.9425], ["H", "2i", 0.3086, 0.642, 0.1752], ["H", "2i", 0.3329, 0.9345, 0.9133], ["H", "2i", 0.3612, 0.736, 0.41], ["H", "2i", 0.4103, 0.8862, 0.0624], ["Te", "2i", 0.368, 0.0718, 0.6105], ["O", "2i", 0.0797, 0.4648, 0.7473], ["O", "2i", 0.1486, 0.1772, 0.5803], ["O", "2i", 0.2091, 0.5877, 0.0903], ["O", "2i", 0.2142, 0.4113, 0.4147], ["O", "2i", 0.2176, 0.8497, 0.5513], ["O", "2i", 0.2157, 0.2474, 0.0266], ["O", "2i", 0.2983, 0.8649, 0.9816], ["O", "2i", 0.3812, 0.0749, 0.8107], ["O", "2i", 0.4048, 0.0526, 0.3997], ["O", "2i", 0.4578, 0.7175, 0.3448]], "relaxed_in": "r²SCAN", "starting_structure": "a calculated one from the Materials Project"}, "ground_state": {"method": "r²SCAN", "program": "dft", "energy_above_hull_meV_per_atom": 0, "magnetic_order": "none"}, "notes_on_the_results": {"notes": ["The bands have a gap of 4.04 eV, against a gap of 4.04 eV without spin–orbit coupling.", "Within 0.3 eV of their bottom, the conduction bands have minima at Γ (one valley).", "The sums count the calculated bands' states within 1.2 eV of the band edges, with BoltzTraP2's limit on the Fermi function's argument (fd._FD_XMAX) set to 60. For the second set, our script finds the mean squared velocity at each energy in bins of 0.005 meV, on up to eight randomly shifted k-meshes.", "BoltzTraP2 interpolated the bands from 708 k-points that symmetry leaves distinct, and misses further points near the edges by about 1 meV. The crystal's lattice planes lie up to 9.0 Å apart, so each k-point near a band edge was put on a line of 16 across the zone, at right angles to those planes. As a check, the sums were repeated with lines of half as many, and with a Fourier series that is smoother from one line to the next, each time with other random shifts. That changes the given tables of Seebeck coefficients and conductivities by 1% or less, with a coefficient's size taken as at least 86 μV/K and at most 500."]}, "run_times": {"this_property": ["r²SCAN+SOC single point with band energies, 3 runs (50 atoms, 24 k-points): from 46 s (bands at 7 k-points) to 1.9 min (bands at 102 k-points) on 16 vCPUs (Intel Xeon), summing to 4.1 min.", "r²SCAN+SOC single point with band energies, 4 runs (50 atoms, 24 k-points): from 2.4 min (bands at 150 k-points) to 9.1 min (bands at 149 k-points) on 16 vCPUs (Intel Xeon), summing to 23 min.", "BoltzTraP2, band interpolation and Boltzmann transport, 3 runs (50 atoms, 22 bands): from 22 s to 24 s (both of those: 708 irreducible k-points) on 4 vCPUs (AMD EPYC), summing to 69 s.", "BoltzTraP2, band interpolation and search for valleys (50 atoms, 22 bands, 115 irreducible k-points): 3 s on 4 vCPUs (AMD EPYC).", "Together these used 7.4 vCPU-hours."]}}